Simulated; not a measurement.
{"formula": "CaTiSb(PO4)3", "space_group": "R3c", "property": "Bader charges", "method": {"name": "r²SCAN, with Bader's analysis of the density", "program": "our DFT code", "known_error": "In our tests on over 100 crystals, our DFT code's and VASP's mean charges of an element differed by 0.01 e in the median, and by about 0.3 e at most, in perchlorates, where our DFT code's match a calculation with all the electrons."}, "notes": ["Sites are numbered by element in the order of the structure's list, and are given only where an element's atoms differ by 0.05 e or more.", "A Bader charge is not an oxidation state: in a salt it's usually smaller, and in an alloy it also counts how the atoms share the space.", "Our own script averages the atoms' charges, and gives any maximum of the density on a bond between two like atoms of a non-metal or metalloid to those atoms.", "The values leave out spin–orbit coupling.", "The remaining notes are on the crystal's structure and ground state.", "The gap in r²SCAN is typically 20 to 30% too narrow, by our tests."], "values": {"mean_charges_e": {"Ca": 1.69, "Ti": 2.44, "Sb": 2.12, "P": 3.89, "O": -1.49}, "charges_of_unlike_sites_e": {"O1": -1.42, "O2": -1.56, "O3": -1.49, "O4": -1.51}, "mean_basin_volumes_Å3": {"Ca": 12.8, "Ti": 7.1, "Sb": 18.1, "P": 2.8, "O": 16.2}}, "structure": {"cell": {"a": 8.821, "c": 21.826}, "sites": [["Ca", "6a", 0, 0, -0.0014], ["Ti", "6a", 0, 0, 0.1494], ["Sb", "6a", 0, 0, 0.3569], ["P", "18b", 0.0365, 0.2895, 0.2563], ["O", "18b", 0.031, 0.1954, 0.195], ["O", "18b", 0.0609, 0.2578, 0.9407], ["O", "18b", 0.1046, 0.2114, 0.3052], ["O", "18b", 0.1811, 0.483, 0.2503]], "relaxed_in": "r²SCAN", "starting_structure": "a calculated one from the Alexandria database"}, "ground_state": {"method": "r²SCAN", "program": "our DFT code", "energy_above_hull_meV_per_atom": 65, "magnetic_order": "none"}, "run_times": {"this_property": ["Our DFT code, r²SCAN single point with Bader charges (36 atoms, 108 k-points): 29 s on 16 vCPUs (AMD EPYC)."]}}